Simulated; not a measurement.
{"material": "amorphous SiO₂/largely crystalline HfO₂ with an oxide layer of La, at 3.6×10¹⁴ cations/cm²", "family": "thinner and thicker dipole layers between amorphous silica and largely crystalline hafnia", "design": {"dopant": "La", "codopant": null, "share": 50, "cations": 4}, "added_cations_1e14_per_cm2": {"La": 3.63}, "method": "Learned potentials made this structure. NEP89 quenched the two films, and PET-MAD relaxed them, and then, with every mass set to 25 u, melted the middle of the stack at 5000 K, held it at 3200 K for 4.5 ps, cooled it to 1400 K in 9 ps and then to 100 K, and relaxed it. r²SCAN at 500 eV (PAW, Γ point, dipole correction) then relaxed it for up to 12 steps, towards 0.12 eV/Å. Atoms tagged 0 stayed where the potentials put them, and those tagged 2 moved as one body. The undoped stacks' and crystalline oxides' values were calculated beforehand in the DFT code, with the same PAW files. A threshold shift is the vacuum step of a blank, which is the same stack with a layer of HfO₂, less this stack's. The blank's layer has as many cations as this one. What HSE06 adds to the blank is taken from a blank with eight. No cell was tested for whether bonds still join the silica to the hafnia.", "check_against_measurements": "At this dose the method failed its check. With La, Al and Y, mean shifts from the blank were 0.165 V off, where predicting no shift gives 0.166, though the three came out in the measured order. From the stack with no layer, which wasn't the check's zero, they were 0.05 V off. The measured values were interpolated or scaled from other doses, and the other elements and quantities are unchecked at this one. Measured with La alone, in other stacks: −55 mV for each 10¹⁴/cm² (Suarez-Segovia et al., IEEE Electron Device Letters), and −0.35 V from a cap of unknown dose (Sato et al., VLSI Symposium 2008).", "limits": "There is no silicon channel, gate metal or fixed charge, and the layer was put at the interface by hand. The potentials have no explicit long-range electrostatics. PET-MAD's energies favour large dipoles more than r²SCAN's do, so it probably exaggerates differences between layers. The slab's free faces can set its gap. The melt's height is fixed by an assumed volume for each oxide, which the added thickness mostly repeats.", "note": "This is one small glass. Its step scatters from glass to glass by 0.6 to 1.2 V, depending on the layer, so only the mean of many is a prediction. A state's shares are as the DFT code divides it among the atoms, and another division would give other shares.", "zero_of_the_shifts": "The blank only adds HfO₂ to HfO₂, which should shift nothing, yet its vacuum step lies 0.21 ± 0.05 V from that of the stack with no layer, for an unknown cause. So the zero of these shifts is unsure by about that much, and those from the blank were mostly more negative than the measured ones.", "threshold_shift_of_all_cells_V": {"mean": -0.358, "standard_error": 0.069, "cells": 128, "mean_from_the_stack_with_no_layer": -0.145}, "r2SCAN": {"vacuum_step_hafnia_less_silica_eV": -1.659, "slab_gap_eV": 3.505, "highest_filled_state_shares": {"O": 0.95, "Si": 0.04, "Hf": 0.0, "La": 0.02}, "lowest_empty_state_shares": {"O": 0.32, "Si": 0.0, "Hf": 0.26, "La": 0.41}, "threshold_shift_V": 0.408, "largest_force_left_eV_per_angstrom": 0.074, "dopants": {"La": {"effective_coordination_number": 5.05, "oxygen_bond_angstrom": 2.453, "share_of_its_oxygens_on_Si": 0.5, "share_of_its_oxygens_on_Hf": 0.88}}, "Si_O_Si_bridges": 40, "oxygens_on_one_Si": 17, "O_O_bonds": 0}, "structure_from_the_learned_potentials": {"cell_angstrom": [10.5, 10.5, 28.0], "elements": "O O Si O O O O O O Si Si Si Si O O Si O Si O O O Si Si O O Si O O Si O O O O Si O Si Si O O Si O O O O O O O O Si O O O Si O O O O Si Si Si Si O Si Si O O O O O Si O O Hf O O Hf O Hf Hf O O O Hf Hf O O Hf O Hf O Hf O O O Hf O Hf O O O O O Hf O O O O O O O O O O O O O O O O Hf O O Hf Hf O O O Hf O O Hf Hf O O O Hf O O Hf Hf O Hf Hf Hf La La O La O O O La O O", "tags": "1100100101001000111011101110101010011110011010010110010101100001001110102121212121212111222222121111122122221112111121111112112222112222122121221111111111", "positions_angstrom": [[1.953, 2.136, 10.202], [4.312, 8.601, 9.913], [0.344, 5.976, 6.238], [9.718, 9.804, 5.426], [4.55, 2.316, 10.235], [4.152, 6.838, 7.925], [7.251, 0.693, 5.311], [8.191, 3.964, 11.411], [0.529, 8.757, 7.545], [8.372, 9.775, 10.821], [0.458, 9.596, 8.917], [3.5, 6.407, 6.498], [7.69, 0.774, 13.457], [6.832, 5.11, 6.788], [0.654, 3.058, 7.97], [5.507, 4.121, 6.656], [7.137, 10.132, 9.816], [8.771, 7.008, 12.189], [7.914, 5.527, 9.186], [6.113, 8.684, 7.93], [3.457, 7.207, 15.82], [4.605, 3.884, 9.687], [7.324, 5.081, 10.631], [4.323, 5.068, 6.041], [4.663, 3.724, 14.504], [3.56, 2.663, 14.009], [3.248, 4.669, 10.048], [5.189, 3.599, 8.164], [0.674, 2.068, 9.239], [5.562, 2.706, 5.784], [8.02, 2.34, 13.57], [8.28, 10.356, 7.514], [8.333, 0.577, 11.918], [6.818, 10.139, 8.197], [4.544, 0.043, 5.394], [3.283, 1.738, 11.021], [8.358, 9.312, 15.801], [2.754, 8.062, 11.929], [9.667, 9.513, 9.903], [5.759, 1.071, 5.948], [3.595, 9.379, 7.545], [2.186, 3.413, 14.654], [6.16, 0.515, 13.811], [9.48, 6.137, 7.168], [4.921, 5.176, 16.729], [8.721, 3.647, 7.518], [3.735, 7.748, 5.536], [1.71, 9.095, 9.804], [0.486, 8.895, 5.911], [9.896, 2.216, 10.183], [7.383, 6.352, 11.612], [1.92, 6.02, 6.716], [4.563, 8.34, 8.349], [5.267, 0.009, 16.371], [1.916, 9.595, 5.466], [5.809, 4.611, 10.499], [0.292, 7.362, 5.342], [3.018, 9.124, 10.748], [4.908, 0.057, 14.777], [8.717, 0.44, 6.043], [3.476, 9.358, 5.916], [0.119, 4.393, 5.759], [10.071, 3.192, 6.753], [0.513, 3.071, 14.411], [9.642, 1.796, 6.041], [0.574, 0.648, 8.541], [3.328, 0.137, 11.265], [3.235, 2.521, 12.447], [4.467, 9.129, 14.254], [8.234, 5.179, 7.655], [8.36, 8.595, 11.917], [5.866, 0.78, 7.544], [6.664, 6.005, 21.163], [0.493, 3.742, 12.728], [4.916, 7.118, 20.872], [9.473, 2.652, 12.014], [6.663, 4.632, 22.635], [5.045, 4.258, 18.534], [1.417, 3.341, 22.263], [4.542, 2.504, 17.873], [3.166, 4.632, 22.633], [6.615, 0.612, 18.95], [8.416, 8.592, 22.258], [0.32, 0.074, 15.167], [1.418, 9.847, 20.676], [9.796, 8.525, 15.791], [10.125, 6.29, 15.225], [9.522, 2.987, 18.207], [3.164, 6.005, 21.16], [3.165, 9.882, 22.635], [10.165, 0.758, 21.158], [10.165, 4.635, 22.635], [3.166, 2.191, 22.689], [6.666, 7.441, 22.687], [1.48, 5.396, 18.41], [1.417, 4.596, 20.679], [2.809, 7.999, 13.977], [10.055, 5.809, 19.056], [8.684, 10.488, 16.925], [8.464, 5.599, 16.635], [7.352, 2.496, 16.196], [8.414, 4.596, 20.68], [8.416, 3.341, 22.262], [9.954, 4.24, 14.904], [10.166, 2.193, 22.687], [3.164, 7.441, 22.685], [4.916, 1.87, 20.872], [10.166, 7.444, 22.686], [3.768, 9.092, 18.213], [8.553, 10.23, 14.424], [10.14, 6.538, 11.503], [8.414, 9.846, 20.675], [6.906, 3.396, 18.666], [7.213, 8.399, 16.385], [1.896, 3.521, 18.18], [2.832, 0.859, 19.04], [8.415, 7.121, 20.871], [3.352, 5.827, 18.977], [6.65, 5.952, 18.959], [1.882, 9.52, 18.587], [1.394, 5.594, 16.445], [1.631, 9.61, 14.252], [8.359, 4.83, 18.452], [6.665, 0.756, 21.162], [3.759, 1.202, 14.641], [10.298, 0.462, 19.042], [10.165, 9.884, 22.628], [1.416, 8.591, 22.259], [4.915, 9.843, 20.678], [1.417, 1.873, 20.872], [7.941, 1.755, 17.84], [0.827, 1.931, 17.913], [4.916, 4.594, 20.677], [6.666, 2.191, 22.688], [6.666, 9.882, 22.634], [4.916, 8.589, 22.261], [0.101, 1.577, 13.682], [8.415, 1.872, 20.871], [3.165, 0.756, 21.163], [3.282, 5.245, 15.363], [1.415, 7.121, 20.87], [4.722, 0.576, 18.208], [10.164, 6.007, 21.163], [4.916, 3.34, 22.26], [1.781, 5.61, 11.689], [9.098, 8.676, 18.627], [8.726, 6.636, 13.808], [5.181, 7.547, 17.249], [1.346, 0.044, 16.957], [0.663, 8.013, 18.358], [1.05, 6.848, 14.058], [7.229, 4.191, 14.864], [0.462, 2.096, 15.932], [3.378, 5.951, 13.55]]}, "structure_after_r2SCAN": {"cell_angstrom": [10.5, 10.5, 28.0], "elements": "O O Si O O O O O O Si Si Si Si O O Si O Si O O O Si Si O O Si O O Si O O O O Si O Si Si O O Si O O O O O O O O Si O O O Si O O O O Si Si Si Si O Si Si O O O O O Si O O Hf O O Hf O Hf Hf O O O Hf Hf O O Hf O Hf O Hf O O O Hf O Hf O O O O O Hf O O O O O O O O O O O O O O O O Hf O O Hf Hf O O O Hf O O Hf Hf O O O Hf O O Hf Hf O Hf Hf Hf La La O La O O O La O O", "tags": "1100100101001000111011101110101010011110011010010110010101100001001110102121212121212111222222121111122122221112111121111112112222112222122121221111111111", "positions_angstrom": [[1.891, 2.151, 10.231], [4.319, 8.628, 9.908], [0.344, 5.976, 6.238], [9.718, 9.804, 5.426], [4.511, 2.305, 10.174], [4.152, 6.838, 7.925], [7.251, 0.693, 5.311], [8.233, 4.101, 11.445], [0.529, 8.757, 7.545], [8.367, 9.804, 10.796], [0.458, 9.596, 8.917], [3.5, 6.407, 6.498], [7.629, 0.853, 13.346], [6.832, 5.11, 6.788], [0.654, 3.058, 7.97], [5.507, 4.121, 6.656], [7.121, 10.146, 9.808], [8.704, 7.06, 12.15], [7.905, 5.55, 9.175], [6.113, 8.684, 7.93], [3.281, 7.28, 15.807], [4.603, 3.883, 9.677], [7.305, 5.13, 10.619], [4.323, 5.068, 6.041], [4.688, 3.808, 14.434], [3.578, 2.751, 13.957], [3.261, 4.688, 10.037], [5.189, 3.599, 8.164], [0.64, 2.071, 9.236], [5.562, 2.706, 5.784], [7.951, 2.417, 13.451], [8.28, 10.356, 7.514], [8.334, 0.63, 11.848], [6.818, 10.139, 8.197], [4.544, 0.043, 5.394], [3.256, 1.768, 10.996], [8.426, 9.512, 15.752], [2.806, 8.132, 11.94], [9.658, 9.504, 9.886], [5.759, 1.071, 5.948], [3.595, 9.379, 7.545], [2.206, 3.527, 14.564], [6.084, 0.542, 13.624], [9.48, 6.137, 7.168], [5.043, 5.424, 16.556], [8.721, 3.647, 7.518], [3.735, 7.748, 5.536], [1.708, 9.092, 9.808], [0.486, 8.895, 5.911], [9.829, 2.248, 10.126], [7.304, 6.43, 11.564], [1.92, 6.02, 6.716], [4.563, 8.34, 8.349], [5.47, 0.323, 16.301], [1.916, 9.595, 5.466], [5.826, 4.552, 10.514], [0.292, 7.362, 5.342], [3.028, 9.167, 10.733], [4.944, 0.193, 14.764], [8.717, 0.44, 6.043], [3.476, 9.358, 5.916], [0.119, 4.393, 5.759], [10.071, 3.192, 6.753], [0.527, 3.207, 14.297], [9.642, 1.796, 6.041], [0.574, 0.648, 8.541], [3.312, 0.173, 11.259], [3.264, 2.567, 12.406], [4.487, 9.176, 14.54], [8.234, 5.179, 7.655], [8.327, 8.654, 11.917], [5.866, 0.78, 7.544], [6.795, 6.298, 21.04], [0.539, 3.809, 12.607], [5.046, 7.411, 20.749], [9.47, 2.714, 11.962], [6.794, 4.925, 22.512], [5.188, 4.575, 18.397], [1.548, 3.634, 22.14], [4.657, 2.813, 17.788], [3.297, 4.925, 22.511], [6.744, 0.911, 18.842], [8.547, 8.884, 22.136], [0.353, 0.248, 15.12], [1.549, 10.139, 20.553], [9.842, 8.694, 15.682], [10.138, 6.416, 15.139], [9.638, 3.257, 18.088], [3.295, 6.298, 21.038], [3.296, 10.175, 22.512], [10.296, 1.051, 21.036], [10.296, 4.927, 22.513], [3.296, 2.484, 22.567], [6.796, 7.734, 22.565], [1.575, 5.68, 18.292], [1.548, 4.889, 20.556], [2.759, 8.119, 13.975], [10.156, 6.117, 18.936], [8.863, 10.724, 16.803], [8.545, 5.8, 16.511], [7.468, 2.701, 16.059], [8.544, 4.889, 20.557], [8.547, 3.634, 22.14], [9.947, 4.383, 14.722], [10.296, 2.486, 22.564], [3.295, 7.734, 22.563], [5.046, 2.162, 20.75], [10.296, 7.737, 22.564], [3.868, 9.413, 18.069], [8.482, 10.353, 14.345], [10.066, 6.59, 11.455], [8.545, 10.139, 20.552], [7.03, 3.664, 18.511], [7.335, 8.639, 16.492], [2.007, 3.809, 18.042], [2.952, 1.155, 18.929], [8.546, 7.413, 20.748], [3.466, 6.11, 18.83], [6.786, 6.226, 18.847], [1.973, 9.826, 18.472], [1.325, 5.725, 16.33], [1.635, 9.759, 14.179], [8.476, 5.08, 18.341], [6.796, 1.048, 21.04], [3.753, 1.291, 14.615], [10.472, 0.748, 18.927], [10.296, 10.177, 22.506], [1.547, 8.884, 22.136], [5.046, 10.136, 20.555], [1.548, 2.166, 20.749], [8.069, 2.013, 17.696], [0.939, 2.212, 17.783], [5.047, 4.887, 20.554], [6.797, 2.484, 22.566], [6.797, 10.175, 22.511], [5.047, 8.882, 22.138], [0.08, 1.694, 13.617], [8.546, 2.165, 20.748], [3.296, 1.048, 21.04], [3.308, 5.323, 15.305], [1.546, 7.414, 20.748], [4.848, 0.882, 18.119], [10.295, 6.299, 21.04], [5.047, 3.633, 22.138], [1.751, 5.732, 11.627], [9.161, 8.851, 18.525], [8.64, 6.675, 13.761], [5.137, 7.863, 16.957], [1.475, 0.318, 16.825], [0.766, 8.308, 18.236], [1.021, 7.007, 13.922], [7.281, 4.395, 14.679], [0.473, 2.314, 15.831], [3.38, 6.057, 13.532]]}, "run_times": ["melt and quench of 2 cells with the learned potential PET-MAD, 64 runs (154 atoms): 1,943 to 4,357 s each on 4 vCPUs (AMD EPYC, Intel Xeon).", "r²SCAN relaxation, 128 runs (154 atoms): 103 to 865 s each on 16 vCPUs (AMD EPYC, Intel Xeon).", "HSE06 single point, 4 runs (154 atoms): 361 to 417 s each on 16 vCPUs (AMD EPYC)."]}